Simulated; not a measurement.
{"formula": "C13H10N2O6", "space_group": "P-1", "property": "effective masses", "method": {"name": "r²SCAN+rVV10 without spin–orbit coupling or phonons, as the bare bands' conductivity masses, averaged over each edge's carriers at 300 K", "program": "The DFT code and BoltzTraP2 26.3.1"}, "notes": ["A carrier's mass is the harmonic mean over directions.", "The distance to the next band is the least at one k-point, among the states within 0.1 eV of the edge.", "A density-of-states mass gives the effective density of states at 300 K, and can lie under the conductivity mass where a band isn't parabolic.", "Values are capped at 50 mₑ. A heavier mass is only rough, and the interpolation's noise can make it far too light.", "Coordinates of k are in the reciprocal axes of the conventional cell.", "The remaining notes are on the crystal's structure and ground state.", "In a crystal of molecules, the gap in r²SCAN+rVV10 was typically 35 to 45% narrower than by G₀W₀ in our tests."], "caution": "Some of these results are doubtful; see the notes after them.", "values": {"electron_mass_mₑ": 7.3, "electron_masses_by_direction_mₑ": {"along a": 3.0, "at 13° from the normal to the ac plane": 17, "at 13° from the normal to the ab plane": "over 50"}, "electron_density_of_states_mass_mₑ": 5.7, "effective_density_of_conduction_states_at_300_K_per_cm3": 3.5e+20, "conduction_bottom_at": "zone-boundary point k = (0.5, 0.5, 0)", "distance_to_the_next_conduction_band_eV": 0.13, "hole_mass_mₑ": "over 50", "hole_masses_by_direction_mₑ": {"at 10° from [1−10]": "over 50", "at 29° from a": "over 50", "at 16° from c": "over 50"}, "hole_density_of_states_mass_mₑ": 25, "effective_density_of_valence_states_at_300_K_per_cm3": 3.2e+21, "valence_top_at": "zone-boundary point k = (0.5, 0, 0.5)", "distance_to_the_next_valence_band_eV": 0.0}, "structure": {"cell": {"a": 5.662, "b": 8.356, "c": 12.445, "alpha": 89.9, "beta": 85.53, "gamma": 86.41}, "sites": [["C", "2i", 0.0198, 0.301, 0.4394], ["C", "2i", 0.0588, 0.4521, 0.2733], ["C", "2i", 0.0768, 0.0461, 0.6564], ["C", "2i", 0.074, 0.5879, 0.6337], ["C", "2i", 0.0917, 0.2532, 0.9774], ["C", "2i", 0.1079, 0.8367, 0.3745], ["C", "2i", 0.1243, 0.7352, 0.4629], ["C", "2i", 0.2473, 0.2276, 0.416], ["C", "2i", 0.2856, 0.3796, 0.2537], ["C", "2i", 0.2971, 0.1409, 0.9381], ["C", "2i", 0.3288, 0.802, 0.3125], ["C", "2i", 0.3798, 0.2664, 0.3225], ["C", "2i", 0.4138, 0.8732, 0.2078], ["H", "2i", 0.0114, 0.4615, 0.7827], ["H", "2i", 0.04, 0.2249, 0.0613], ["H", "2i", 0.0621, 0.7589, 0.0686], ["H", "2i", 0.033, -0.0108, 0.7346], ["H", "2i", 0.1413, 0.3774, 0.9734], ["H", "2i", 0.2494, 0.5302, 0.6175], ["H", "2i", 0.2514, 0.0159, 0.9361], ["H", "2i", 0.3195, 0.1408, 0.4711], ["H", "2i", 0.4486, 0.1488, 0.9862], ["H", "2i", 0.4444, 0.7895, 0.6955], ["O", "2i", 0.2632, 0.0095, 0.6037], ["O", "2i", 0.2956, 0.9733, 0.1613], ["O", "2i", 0.3666, 0.5483, 0.1108], ["O", "2i", 0.3344, 0.6501, 0.4513], ["O", "2i", 0.3729, 0.1873, 0.8277], ["O", "2i", 0.3767, 0.6488, 0.8631], ["N", "2i", 0.4355, 0.4293, 0.1597], ["N", "2i", 0.4625, 0.6915, 0.3571]], "relaxed_in": "r²SCAN+rVV10", "starting_structure": "a measured one from the Crystallography Open Database"}, "ground_state": {"method": "r²SCAN+rVV10", "program": "dft", "energy_above_hull_meV_per_atom": 415, "magnetic_order": "none"}, "notes_on_the_results": {"notes": ["Electrons, whose edge lies at the zone-boundary point k = (0.5, 0.5, 0): 2.95 mₑ along a, 16.6 at 13° from the normal to the ac plane and 77 at 13° from the normal to the ab plane, with a harmonic mean of 7.29. Their density-of-states mass, with all bands and valleys, is 5.75 mₑ. At the edge's own wavevector, the next band lies 0.22 eV higher. Among the states within 0.1 eV of the edge, that vertical distance falls to about 0.13 eV.", "Holes, whose edge lies at the zone-boundary point k = (0.5, 0, 0.5): 91 mₑ at 10° from [1−10], 110 at 29° from a and 280 at 16° from c, with a harmonic mean of 130. Their density-of-states mass, with all bands and valleys, is 25.4 mₑ. At the edge's own wavevector, the next band lies 0.03 eV lower. Among the states within 0.1 eV of the edge, that vertical distance falls to zero.", "HSE06 puts the valence top at Γ, so the holes' masses may differ from these.", "The remaining notes are on the crystal's structure and ground state.", "Its volume ends 6% smaller than in the measured structure from which it began. The calculation leaves out thermal and zero-point expansion."], "on_the_method": {"known_error": "We have no test on crystals of molecules or on bands as narrow as its electrons' and holes', whose masses depend strongly on the functional, and whose real carriers often hop as small polarons."}}, "run_times": {"this_property": ["r²SCAN+rVV10 single point with band energies, 5 runs (62 atoms, 16 k-points): from 25 s (bands at 50 k-points) to 3.7 min (bands at 320 k-points) on 16 vCPUs (Intel Xeon), summing to 6.7 min.", "BoltzTraP2, band interpolation and Boltzmann transport (62 atoms, 6 bands, 420 irreducible k-points): 5 s on 4 vCPUs (AMD EPYC).", "Together these used 1.8 vCPU-hours."]}}